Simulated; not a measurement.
{"formula": "LiSr2YTe4", "space_group": "P2/m", "property": "effective masses", "method": {"name": "r²SCAN+rVV10 without spin–orbit coupling or phonons, as the bare bands' conductivity masses, averaged over each edge's carriers at 300 K", "program": "The DFT code and BoltzTraP2 26.3.1", "known_error": "In our tests against HSE06 with spin–orbit coupling, r²SCAN's mean masses were 8% off for the electrons of 12 semiconductors and 13% off for the holes of nine, which were mostly too light."}, "notes": ["A carrier's mass is the harmonic mean over directions.", "The distance to the next band is the least at one k-point, among the states within 0.1 eV of the edge.", "Spin–orbit coupling on its heavy atoms can change the masses markedly.", "The remaining notes are on the crystal's structure and ground state.", "Without spin–orbit coupling, a narrow gap in r²SCAN+rVV10 of a compound of Sb, Te, Hg or Tl can be too wide as well as too narrow.", "With spin–orbit coupling a gap in r²SCAN+rVV10 is usually too narrow, so it needn't be nearer the real one than the gap without."], "values": {"electron_mass_mₑ": 0.4, "electron_masses_by_direction_mₑ": {"along b": 0.25, "along [101]": 0.3, "along [10−1]": 3.9}, "electron_density_of_states_mass_mₑ": 0.63, "effective_density_of_conduction_states_at_300_K_per_cm3": 1.2e+19, "conduction_bottom_at": "Γ", "distance_to_the_next_conduction_band_eV": 1.47, "hole_mass_mₑ": 0.73, "hole_masses_by_direction_mₑ": {"at 4° from the normal to the bc plane": 0.64, "along b": 0.68, "at 4° from c": 0.91}, "hole_density_of_states_mass_mₑ": 0.97, "effective_density_of_valence_states_at_300_K_per_cm3": 2.4e+19, "valence_top_at": "Γ", "distance_to_the_next_valence_band_eV": 0.0}, "structure": {"cell": {"a": 7.812, "b": 4.53, "c": 7.806, "beta": 108.91}, "sites": [["Li", "1a", 0, 0, 0], ["Sr", "1e", 0.5, 0.5, 0], ["Sr", "1g", 0.5, 0, 0.5], ["Y", "1f", 0, 0.5, 0.5], ["Te", "2m", 0.227, 0, 0.7438], ["Te", "2n", 0.2282, 0.5, 0.2461]], "relaxed_in": "r²SCAN+rVV10", "starting_structure": "a calculated one from the Alexandria database"}, "ground_state": {"method": "r²SCAN+rVV10", "program": "dft", "energy_above_hull_meV_per_atom": 47, "magnetic_order": "none"}, "run_times": {"this_property": ["r²SCAN+rVV10 single point with band energies, 5 runs (8 atoms, 32 k-points): from 6 s (bands at 278 k-points) to 39 s (bands at 320 k-points) on 16 vCPUs, summing to 79 s.", "r²SCAN+rVV10 single point with band energies (8 atoms, 32 k-points, bands at 52 k-points): 26 s on 4 vCPUs (Intel Xeon).", "BoltzTraP2, band interpolation and Boltzmann transport (8 atoms, 5 bands, 627 irreducible k-points): 26 s on 4 vCPUs (AMD EPYC).", "Together these used 25 vCPU-minutes."]}}